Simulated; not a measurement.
{"fragment": "CH3CN", "formula": "C2H3N", "face": "Ir(111)", "about": "Part of a network of reactions for the thermal atomic layer deposition of Ir on itself. The slab was cut from the crystal at rev-vdW-DF2's lattice (a = 3.859 Å), and is 11.1 Å thick, with its lowest 67% of atoms held. In rev-vdW-DF2's tests of this slab with Cl, CO and an adatom, a finer k-mesh than the energies' moved an energy of adsorption by up to 0.02 eV (1.0%), a wider cell (where the site was the same) by 0.05 eV (2.3%), and more held layers by 0.06 eV (2.9%), where the percentages are of those energies' mean size.", "method": "Plane-wave PAW DFT. rev-vdW-DF2 made the structures and vibrations, from starts that learned potentials proposed, and r²SCAN+rVV10, optB88-vdW and RPBE are single points on those structures. optB88-vdW is close kin to rev-vdW-DF2, so their agreement shows little, and RPBE has no dispersion, so it binds large fragments too weakly. A star marks what is adsorbed. Each fragment is alone in its cell on a clean face, where a film that grows is crowded and rough. Energies are electronic, with no zero-point energy unless they say so. The slab is Ir96, with its lowest 64 atoms held, in a cell of 1.03 nm² by 30 Å, with a dipole correction. Its k-mesh is 2×2 shifted for structures and 3×3 shifted for energies, which are extrapolated from a Gaussian smearing of 0.2 eV. Each energy had a search for lower electronic states. rev-vdW-DF2's also tested for a magnet, and the other methods have spin only where it found one. Free molecules and solids were relaxed in rev-vdW-DF2 too, in cells and meshes of their own, and each method has one cutoff for them and the slab. Atoms count as bonded within 1.22 times the sum of their covalent radii plus 0.1 Å, and hollows of different stacking aren't told apart. Wavenumbers are with the slab held still, so by the reduced mass the stretch of a bond to one of its atoms is too low, by up to about half where that atom is much the lighter.", "search": "The learned potential PET-MAD relaxed 112 starts, which were made by docking it at random sites. It then tried 64 changes to the lowest. Another learned potential relaxed 144 more starts. DFT relaxed 4 of the proposed structures.", "known_errors": ["Against 9 binding energies of H, O and small molecules on Ru, Rh and Ir, derived from measurements, the mean absolute error was 0.33 eV (29% of the mean size) in rev-vdW-DF2, 0.49 (43%) in r²SCAN+rVV10, 0.33 (29%) in optB88-vdW and 0.29 (25%) in RPBE. In rev-vdW-DF2, all of them were too strong. RPBE's error is mostly that of NH₃ and two alkanes, which it binds too weakly or not at all. In rev-vdW-DF2, 7 differences between them of over 0.2 eV (0.61 on average) were 25% off, and 100% had the right sign. So rev-vdW-DF2 missed our pass mark (0.2 eV and 25%, with differences under 50% off and 85% right in sign). Trends between faces are barely tested. No measured case had a halogen, a precursor or a large ligand, or was on Mo or a compound.", "A random 75 early fragments were searched again, about three times as hard and from another seed. In rev-vdW-DF2 that found a state over 0.1 eV lower (3% of a mean formation energy) in 6 of them, by at most 0.8 eV. The larger ones among them had had about 50 to 65 starts on PET-MAD, where later ones have 112."], "adsorption_energy_eV": {"reaction": "CH3CN(g) → CH3CN*", "rev-vdW-DF2": -1.35, "r²SCAN+rVV10": -1.6, "optB88-vdW": -1.23, "RPBE": -0.39, "range": "1.21 eV, 106% of their mean size (0.37 eV without RPBE)", "signs": "agree"}, "formation_energy_eV": {"reaction": "2 CH4(g) + NH3(g) → CH3CN* + 4 H2(g)", "rev-vdW-DF2": 2.05, "r²SCAN+rVV10": 2.23, "optB88-vdW": 2.07, "RPBE": 3.1, "range": "1.05 eV, 44% of their mean size (0.18 eV without RPBE)", "signs": "agree"}, "desorption": {"about": "Whole, by detailed balance with an ideal gas, assuming that every collision sticks with no barrier, on 15 sites a nm². It may react sooner. The adsorbate's atoms vibrate harmonically on a rigid slab, with imaginary modes and those under 50 cm⁻¹ raised to that, which understates the entropy of what is loosely bound.", "°C": [200, 300, 400], "rev-vdW-DF2_zero_point_change_on_adsorbing_eV": 0.03, "free_energy_of_adsorption_at_10_Pa_eV": {"rev-vdW-DF2": [-0.07, 0.19, 0.44], "r²SCAN+rVV10": [-0.33, -0.07, 0.19], "optB88-vdW": [0.05, 0.31, 0.57]}, "log10_rate_constant_per_s": {"rev-vdW-DF2": [3.3, 5.7, 7.3], "r²SCAN+rVV10": [0.6, 3.5, 5.5], "optB88-vdW": [4.6, 6.8, 8.3], "range": [4.0, 3.3, 2.8]}, "unbound_at_this_structure_or_too_weakly_bound_for_a_rate_in": ["RPBE"]}, "in_rev-vdW-DF2": {"bonded": "C to 2 Ir; N to 2 Ir", "bonds_to_the_slab_Å": {"C5–Ir(s)": [2.04, 2.24], "N6–Ir(s)": [2.01, 2.16]}, "own_bonds_Å": {"C1–H2": 1.1, "C1–H3": 1.1, "C1–H4": 1.1, "C1–C5": 1.5, "C5–N6": 1.34}, "bader_charge_e": -0.46, "bader_charges_e": {"C1": 0.04, "H2": 0.04, "H3": 0.03, "H4": 0.04, "C5": 0.29, "N6": -0.91}, "work_function_eV": {"clean": 5.75, "with_it": 5.26}, "d_band_centre_of_the_bonded_atoms_when_clean_eV": -2.13, "largest_move_of_a_slab_atom_Å": 0.14, "wavenumbers_cm-1": "114 148 171 260 269 376 401 588 920 969 1053 1276 1335 1406 1411 2935 3000 3033", "poses_and_their_eV_above_it_on_the_structures_mesh": [["C to 2 Ir; N to 2 Ir", 0.0], ["C to 2 Ir; N to 2 Ir", 0.04], ["C to 1 Ir; N to 1 Ir", 0.18], ["N to 1 Ir", 0.26]], "structure_Å": "C1 0.00 0.00 3.00; H2 0.77 0.48 3.63; H3 0.30 -1.04 2.81; H4 -0.96 0.03 3.54; C5 -0.10 0.78 1.72; N6 -0.83 1.90 1.66; Ir(s) -1.69 0.63 0.14; Ir(s) 1.10 0.60 0.09; Ir(s) -0.32 3.05 0.09"}, "run_times": ["a search for a fragment's poses with the learned potential PET-MAD (102 atoms): 522 s on 16 vCPUs (AMD EPYC).", "relaxations with a learned potential, and not DFT (102 atoms): 16 s on one shared H100.", "rev-vdW-DF2 relaxation of a slab, 5 runs (96 to 102 atoms): 58 to 1,136 s each on 16 vCPUs (AMD EPYC, Intel Xeon).", "rev-vdW-DF2 single point on a slab, with a search for lower electronic states, 3 runs (96 to 102 atoms): 37 to 786 s each on 16 vCPUs (AMD EPYC, Intel Xeon).", "r²SCAN+rVV10 single point on a slab, with a search for lower electronic states, 2 runs (96 to 102 atoms): 276 to 1,356 s each on 16 vCPUs (AMD EPYC, Intel Xeon).", "optB88-vdW single point on a slab, with a search for lower electronic states, 2 runs (96 to 102 atoms): 70 to 161 s each on 16 vCPUs (AMD EPYC, Intel Xeon).", "RPBE single point on a slab, with a search for lower electronic states, 2 runs (96 to 102 atoms): 52 to 299 s each on 16 vCPUs (AMD EPYC, Intel Xeon).", "rev-vdW-DF2 force constants of an adsorbate by finite differences in the DFT code (102 atoms): 904 s on 16 vCPUs (AMD EPYC)."]}